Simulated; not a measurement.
{"formula": "CdBeSe2", "space_group": "Pna2_1", "property": "Bader charges", "method": {"name": "r²SCAN, with Bader's analysis of the density", "program": "our DFT code", "known_error": "In our tests on over 100 crystals, our DFT code's and VASP's mean charges of an element differed by 0.01 e in the median, and by about 0.3 e at most, in perchlorates, where our DFT code's match a calculation with all the electrons."}, "notes": ["A Bader charge is not an oxidation state: in a salt it's usually smaller, and in an alloy it also counts how the atoms share the space.", "Our own script averages the atoms' charges, and gives any maximum of the density on a bond between two like atoms of a non-metal or metalloid to those atoms.", "The remaining notes are on the crystal's structure and ground state.", "The gap in r²SCAN is typically 20 to 30% too narrow, by our tests."], "values": {"mean_charges_e": {"Cd": 0.82, "Be": 1.64, "Se": -1.23}, "mean_basin_volumes_Å3": {"Cd": 20.9, "Be": 2.4, "Se": 32.8}}, "structure": {"cell": {"a": 6.785, "b": 8.032, "c": 6.525}, "sites": [["Cd", "4a", 0.0887, 0.1227, 0], ["Be", "4a", 0.0719, 0.6258, 0.0014], ["Se", "4a", 0.0534, 0.5982, 0.6575], ["Se", "4a", 0.109, 0.1518, 0.5961]], "relaxed_in": "r²SCAN", "starting_structure": "a calculated one from the Alexandria database"}, "ground_state": {"method": "r²SCAN", "program": "our DFT code", "energy_above_hull_meV_per_atom": 26, "magnetic_order": "none"}, "run_times": {"this_property": ["Our DFT code, r²SCAN single point with Bader charges (16 atoms, 120 k-points): 59 s on 4 vCPUs (AMD EPYC)."]}}